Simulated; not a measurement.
{"formula": "Hf6RuZn5", "space_group": "Cmmm", "property": "relaxed structure and formation energy", "method": {"name": "r²SCAN", "program": "dft", "known_error": "On alloys and other crystals with few anions or none in our tests, it missed measured formation enthalpies by 0.05 eV per atom and volumes by 1.5% on average. Its competing phases and elements may have used any of our builds. Put on one zero, their energies agreed within 0.13 meV per atom in nine of ten, but about one magnetic run in fifty ended in another state."}, "notes": ["A learned potential took the relaxation's first steps, and DFT finished it. No distortion of lower symmetry was looked for, except any that an order of spins or orbitals brings, so the crystal may be unstable against one.", "The values with spin–orbit coupling rest on a further run, with no atom moved. All the others leave it out.", "The hull is built from a list of measured and predicted phases of these elements, in the same method. Most of those were relaxed by a learned potential and then loosely by DFT, which in a few left the potential's cell as it was.", "In our tests the cohesive energies of 22 transition metals missed by 0.4 eV per atom on average, and a compound carries its elements' errors in proportion.", "The states at the Fermi level are averaged over about 0.1 eV.", "A label such as Hf1 counts that element's sites, in the structure's order.", "The formation energy is relative to hcp Hf, hcp Ru and hcp Zn.", "Our list of phases has no other structure of this formula, so none was compared."], "structure": {"cell": {"a": 4.624, "b": 13.861, "c": 6.562}, "sites": [["Hf", "4k", 0, 0, 0.2492], ["Hf", "8n", 0, 0.3353, 0.2474], ["Ru", "2b", 0.5, 0, 0], ["Zn", "2c", 0.5, 0, 0.5], ["Zn", "4i", 0, 0.1664, 0], ["Zn", "4j", 0, 0.1703, 0.5]], "relaxed_in": "r²SCAN", "before_relaxation": {"source": "a calculated one from the Alexandria database", "space_group": "Cmmm", "cell": {"a": 4.661, "b": 13.977, "c": 6.584}, "sites": [["Hf", "4k", 0, 0, 0.2487], ["Hf", "8n", 0, 0.3359, 0.2473], ["Ru", "2b", 0.5, 0, 0], ["Zn", "2c", 0.5, 0, 0.5], ["Zn", "4i", 0, 0.1672, 0], ["Zn", "4j", 0, 0.1706, 0.5]]}}, "values": {"formation_energy_eV_per_atom": -0.322, "energy_above_hull_meV_per_atom": 27, "cohesive_energy_eV_per_atom": 4.64, "band_gap_eV": 0.0, "states_at_fermi_level_per_eV_per_atom": 0.19, "unenhanced_sommerfeld_coefficient_mJ_per_K2_per_mol_of_atoms": 0.46, "density_g_per_cm3": 11.84, "volume_Å3_per_atom": 17.52, "magnetic_order": "none", "formation_energy_with_spin_orbit_eV_per_atom": -0.325, "band_gap_with_spin_orbit_eV": 0.0, "states_at_fermi_level_with_spin_orbit_per_eV_per_atom": 0.18, "dimensions_of_bonding": 3, "is_polar": false, "nearest_neighbours_Å": {"Hf–Ru": 2.8, "Hf–Zn": 2.82}, "neighbours": {"Hf1": "6 Zn (2 at 2.83, 2 at 2.84 and 2 at 2.88 Å), 2 Ru at 2.83 Å and 6 Hf (4 at 3.25, 1 at 3.27 and 1 at 3.29 Å)", "Hf2": "1 Ru at 2.80 Å, 7 Zn (2 at 2.82, 2 at 2.83 and 3 at 2.85 Å) and 6 Hf (3 at 3.25 and 3 at 3.31 Å)", "Ru": "8 Hf (4 at 2.80 and 4 at 2.83 Å) and 6 Zn (4 at 3.27 and 2 at 3.28 Å)", "Zn1": "8 Hf (4 at 2.82 and 4 at 2.84 Å), 2 Ru at 3.28 Å and 4 Zn at 3.30 Å", "Zn2": "8 Hf (6 at 2.83 and 2 at 2.85 Å), 2 Ru at 3.27 Å and 4 Zn (2 at 3.27 and 2 at 3.28 Å)", "Zn3": "8 Hf (2 at 2.82, 4 at 2.85 and 2 at 2.88 Å) and 6 Zn (2 at 3.20, 2 at 3.28 and 2 at 3.30 Å)"}, "lowest_mixture_of_other_formulas": [{"formula": "Hf6Zn7", "space_group": "R-3m", "share_of_atoms": 0.677, "formation_energy_eV_per_atom": -0.256, "structure_is_from": "OQMD"}, {"formula": "HfRu", "space_group": "Pm-3m", "share_of_atoms": 0.167, "formation_energy_eV_per_atom": -0.864, "structure_is_from": "the Materials Project"}, {"formula": "Hf2Zn", "space_group": "I4/mmm", "share_of_atoms": 0.156, "formation_energy_eV_per_atom": -0.202, "structure_is_from": "the Materials Project"}], "energy_above_that_mixture_meV_per_atom": 27}, "notes_on_the_results": {"notes": ["No lower state came from starting with parallel spins.", "It has no gap, as the valence and conduction bands overlap, by at least 0.28 eV.", "With spin–orbit coupling it has no gap, as the valence and conduction bands overlap by at least 0.18 eV. Without it there is none, as they overlap by at least 0.28 eV. The two overlaps come from different k-points, so a change in them needn't all be the coupling's."]}, "run_times": {"relaxation_and_ground_state": ["The learned potential PET-MAD, first guess at the structure, which DFT may not use (12 atoms): 17 s on 4 vCPUs (AMD EPYC).", "r²SCAN single point, 4 runs (12 atoms): from 15 s to 48 s (both of those: 144 k-points, spin-polarised, light settings) on 4 vCPUs, summing to 2.1 min.", "r²SCAN single point (12 atoms, 432 k-points): 13 s on 16 vCPUs (AMD EPYC).", "r²SCAN relaxation (12 atoms, 192 k-points, 5 steps): 13 s on 16 vCPUs (AMD EPYC).", "r²SCAN single point with band energies, 3 runs (12 atoms, 192 k-points): from 12 s (bands at 59 k-points) to 32 s (bands at 188 k-points) on 16 vCPUs, summing to 75 s.", "r²SCAN single point with band energies (12 atoms, 192 k-points, bands at 10 k-points): 38 s on 4 vCPUs (Intel Xeon).", "r²SCAN single point with density of states (12 atoms, 135 k-points, 1,080-point k-mesh for the density of states): 23 s on 16 vCPUs (Intel Xeon).", "r²SCAN+SOC single point with density of states (12 atoms, 135 k-points, 1,080-point k-mesh for the density of states): 2.5 min on 16 vCPUs (Intel Xeon).", "r²SCAN+SOC single point with band energies (12 atoms, 135 k-points, bands at 13 k-points): 38 s on 16 vCPUs (Intel Xeon).", "Together these used 95 vCPU-minutes."]}}